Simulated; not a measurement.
{"formula": "CuIn5S8", "space_group": "F-43m", "property": "dielectric response", "method": {"name": "r²SCAN perturbation theory, at 0 K", "program": "dft", "known_error": "In our tests against measurements, in r²SCAN, electronic permittivities over 5, in transition metals' compounds, were typically 16% too high (12 crystals), and static ones under 20 in those compounds were 13% off (10, mostly measured at room temperature)."}, "notes": ["In our tests on crystals that have gaps under 1.5 eV and no Pb or Bi, the electronic permittivity was up to 40% off.", "Our six compounds of Cu had electronic permittivities 15 to 38% too high.", "The indices and the reflectance, at normal incidence, hold well below the gap and above the vibrations, and the polarisability is by Clausius and Mossotti's relation.", "Tensors have x along a and y in the plane of a and b, and a Born tensor is that of the atom at its site's listed position, with a row for each direction of the field. An element's sites are numbered in the structure's order.", "The listed frequencies are harmonic, at Γ and transverse, with each degenerate set given once. Stability away from Γ wasn't calculated.", "The static permittivity is for a cell that keeps its shape, so it leaves out any part from a piezoelectric strain.", "The remaining notes are on the crystal's structure and ground state.", "r²SCAN puts Cu's and Ag's filled d levels too high, so such a compound's gap is typically 0.6 to 1.1 eV too narrow, and can close."], "caution": "Some of these results are doubtful; see the notes after them.", "values": {"static_permittivity": 13.2, "electronic_permittivity": 7.49, "ionic_permittivity": 5.73, "refractive_index": 2.74, "principal_refractive_indices": [2.737, 2.737, 2.737], "birefringence": 0.0, "reflectance_below_the_gap": 0.216, "electronic_polarisability_Å3_per_formula_unit": 50.4, "static_permittivity_tensor": [[13.2, 0, 0], [0, 13.2, 0], [0, 0, 13.2]], "electronic_permittivity_tensor": [[7.49, 0, 0], [0, 7.49, 0], [0, 0, 7.49]], "born_charges_e": [{"site": "Cu", "mean": 0.8}, {"site": "In1", "mean": 3.38}, {"site": "In2", "mean": 3.43, "tensor": [[3.43, 0.31, 0.31], [0.31, 3.43, 0.31], [0.31, 0.31, 3.43]]}, {"site": "S1", "mean": -2.42, "tensor": [[-2.42, -0.41, -0.41], [-0.41, -2.42, -0.41], [-0.41, -0.41, -2.42]]}, {"site": "S2", "mean": -2.05, "tensor": [[-2.05, -0.03, -0.03], [-0.03, -2.05, -0.03], [-0.03, -0.03, -2.05]]}], "infrared_active_frequencies_cm-1": [80, 96, 159, 212, 253, 295, 302], "permittivity_that_each_adds": [0.0, 0.03, 0.0, 4.9, 0.0, 0.44, 0.35], "other_optical_frequencies_cm-1": [52, 85, 182, 188, 190, 235, 281, 343, 361], "highest_polar_longitudinal_frequency_cm-1": 327}, "measured": ["Measured on CuIn5S8 (thiospinel, F-43m): highest zone-centre phonon 360 cm⁻¹ (film, 300 K, Raman)."], "structure": {"cell": {"a": 10.729}, "sites": [["Cu", "4a", 0, 0, 0], ["In", "4c", 0.25, 0.25, 0.25], ["In", "16e", 0.6313, 0.6313, 0.6313], ["S", "16e", 0.3839, 0.3839, 0.3839], ["S", "16e", 0.8732, 0.8732, 0.8732]], "relaxed_in": "r²SCAN", "starting_structure": "a calculated one from the Materials Project"}, "ground_state": {"method": "r²SCAN", "program": "dft", "energy_above_hull_meV_per_atom": 0, "magnetic_order": "none"}, "notes_on_the_results": {"notes": ["The k-mesh may be coarse for the vibrations. It wasn't refined further, since a small error in their forces would change the static permittivity by under 4%.", "The least direct gap is only 0.48 eV in r²SCAN, whose gaps are usually too narrow, so the electronic permittivity and the figures that grow with it may be too large. In our tests r²SCAN's ε∞ was 7% above measurement in GaAs, but 29% in Cu₂O, whose band edge has d states.", "Of the 5.73 that the ions add to the mean permittivity, 4.90 comes from the vibration at 212 cm⁻¹ (kinetic energy 70% S and 30% In). The polar vibrations' mean frequency, weighted by what each adds and taken over inverse squares, is 220 cm⁻¹.", "The lowest optical vibration's kinetic energy is 87% In and 13% S, and the highest one's 99% S.", "The remaining notes are on the crystal's structure and ground state.", "Learned potentials relaxed some other structures of this formula and put them higher, and DFT didn't calculate them, so one may still be lower."]}, "run_times": {"this_property": ["r²SCAN DFPT Γ-point phonons, permittivity and Born charges with their ground state (14 atoms, 5×5×5 k-mesh, further k-points of its own for the field's response): 69 s on 16 vCPUs (AMD EPYC)."]}}